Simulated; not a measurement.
{"material": "amorphous Al₅₉Sr₂₉Hf₁₂ oxide", "nominal_atomic_percent": {"Al": 24.43, "Hf": 4.97, "O": 58.59, "Sr": 12.01}, "how_its_cells_were_made": "The learned potential PET-MAD-S 1.6 cooled 6 melts of about 100 atoms (starting temperature 3300 to 3800 K) at 73 to 83 K/ps, with its pressure corrected to DFT's, to 45% of their starting temperature, and then to 300 K in a few ps. VASP, in r²SCAN+rVV10 without spin, then relaxed each glass's atoms and volume at 0 K. Springs kept the hot anions from pairing. So fast a quench leaves more disorder than a real glass has, and the composition may really crystallise or unmix.", "cell": "Number 6 of 6. One cell's values scatter about the glass's.", "atoms_in_the_cell": {"Al": 24, "Hf": 5, "O": 58, "Sr": 12}, "structure": {"method": "A learned potential's quench, last relaxed in r²SCAN+rVV10 by our DFT code.", "cubic_cell_side_angstrom": 10.996, "positions_angstrom": {"Al": [[0.89, 1.15, 2.33], [1.76, 7.98, 5.05], [5.2, 6.0, 9.6], [5.18, 5.46, 2.68], [5.93, 4.15, 5.16], [0.32, 6.19, 7.28], [6.0, 2.74, 1.64], [0.04, 4.1, 2.16], [0.21, 6.53, 2.96], [1.85, 10.04, 10.79], [3.96, 10.32, 6.02], [10.54, 8.57, 8.75], [6.18, 0.27, 8.0], [8.13, 6.99, 9.28], [6.12, 6.76, 6.89], [8.27, 10.09, 10.33], [5.66, 2.75, 9.57], [5.99, 1.61, 4.79], [3.27, 0.79, 8.58], [0.79, 3.02, 8.76], [10.54, 0.24, 8.87], [10.1, 9.09, 6.19], [5.85, 7.71, 3.69], [0.13, 4.0, 5.26]], "Hf": [[6.79, 9.92, 5.46], [0.29, 5.51, 10.2], [3.01, 6.74, 1.08], [8.77, 2.16, 3.4], [6.39, 10.97, 2.26]], "O": [[6.8, 6.32, 3.33], [10.2, 7.64, 7.15], [4.8, 4.29, 9.4], [10.19, 0.85, 2.78], [1.94, 0.82, 3.69], [10.72, 1.81, 8.09], [6.68, 5.16, 6.34], [1.22, 2.86, 2.02], [1.67, 7.41, 3.34], [0.18, 3.48, 10.37], [3.22, 10.4, 9.69], [4.69, 4.97, 4.3], [7.5, 1.75, 1.68], [2.8, 0.16, 7.01], [3.2, 8.95, 5.28], [4.75, 10.41, 1.52], [0.94, 4.73, 8.27], [9.66, 7.22, 3.13], [10.15, 10.14, 7.57], [6.92, 10.42, 9.31], [6.71, 6.67, 10.26], [6.27, 4.43, 1.69], [10.24, 5.1, 6.31], [2.17, 5.52, 10.76], [9.36, 3.65, 2.12], [4.74, 6.57, 7.94], [7.61, 9.93, 0.96], [7.24, 3.07, 4.59], [4.16, 7.09, 10.51], [6.62, 9.26, 3.43], [4.59, 7.31, 2.49], [7.5, 0.53, 4.05], [1.46, 0.23, 0.98], [5.32, 1.88, 3.03], [5.19, 2.27, 0.19], [10.0, 2.66, 4.95], [0.33, 4.9, 3.73], [7.31, 2.75, 9.08], [2.17, 8.56, 0.7], [0.66, 7.18, 9.0], [8.64, 9.18, 5.31], [1.71, 6.8, 6.36], [4.94, 1.41, 8.56], [0.44, 9.21, 5.1], [0.09, 5.7, 1.34], [5.31, 9.91, 7.14], [4.98, 2.76, 5.74], [3.62, 4.94, 1.89], [9.04, 8.53, 9.76], [9.44, 0.35, 10.18], [7.56, 7.27, 7.67], [6.02, 7.87, 5.47], [5.03, 0.01, 4.8], [9.28, 5.79, 9.91], [0.61, 9.89, 9.5], [7.05, 0.75, 6.54], [2.37, 2.28, 8.9], [1.63, 3.3, 5.77]], "Sr": [[8.91, 2.57, 10.8], [8.37, 3.07, 6.99], [2.9, 8.12, 8.26], [0.79, 0.89, 5.75], [9.32, 9.55, 2.94], [5.3, 9.18, 10.65], [3.12, 3.07, 3.81], [2.94, 9.8, 2.84], [8.54, 6.54, 5.23], [3.41, 4.25, 7.2], [8.18, 5.91, 1.39], [2.91, 3.26, 0.2]]}}, "density": {"method": "The volume that VASP's r²SCAN+rVV10 gave after the learned potential's quench.", "known_error": "It was 4% from the measured density (root mean square) in 45 oxide glasses and dense films.", "g_per_cm3": 4.4}, "thermal_conductivity": {"method": "Calculated by the harmonic theory of Allen and Feldman, in r²SCAN+rVV10 without spin, by our plane-wave PAW DFT code. That relaxed the cell's atoms again at its volume, to 0.003 eV/Å, and found its force constants by perturbation theory, at 500 eV and Γ. They were interpolated to 4×4×4 wavevectors, with the long-ranged forces of the Born charges. A mode's diffusivity sums its couplings to the others by the heat flux, and we gave that sum's delta function a Gaussian's standard deviation of 1.2 meV, which is four spacings of the lower half of the modes. The modes have Bose–Einstein statistics, and the structure is frozen at every temperature. Anharmonicity, the long free paths of sound waves, any electrons' heat and a film's interfaces are left out.", "known_error": "It usually reads low, and it failed its check on films. For about 55 bulk oxide glasses at room temperature, it gave a median 0.8 of the measured value, and 0.65 to 1.1 for eight in ten. About a quarter of those were measured as diffusivities, which we multiplied by our own heat capacities. For 19 oxide and nitride films the median was 0.8 too, but that range was 0.5 to 1.6, and it predicted the changes between one laboratory's films no better than assuming none. In–Zn and In–Ga–Zn oxides read 0.45 to 0.75, and no oxide of Hf or Zr could be checked. Other temperatures are nearly unchecked, and the cold values can be much lower still, as Si₃N₄'s was at 100 K.", "at_300_k_w_per_m_k": 0.784, "along_x_y_and_z_at_300_k_w_per_m_k": [0.72, 0.857, 0.774], "by_temperature_w_per_m_k": {"100 K": 0.384, "150 K": 0.535, "200 K": 0.644, "250 K": 0.725, "300 K": 0.784, "400 K": 0.86, "500 K": 0.904, "600 K": 0.931}}, "dielectric_response": {"method": "Perturbation theory in r²SCAN+rVV10 by our DFT code, on a shifted 2×2×2 mesh, with the ions' part from the harmonic modes at Γ. One soft mode can dominate that part in a cell.", "known_error": "These weren't themselves checked against measurements. In 356 oxide cells both constants were a median 2% above those of a method in VASP, whose static constant erred by about 25% against measured oxides. That one was 1.6 to 1.8 times too high for five of nine films with much La or Zr, and only 0.4 to 0.6 of the four highest measured constants, those of Nb₂O₅, SrTa₂O₆, LaLuO₃ and a bismuth borate.", "electronic_dielectric_constant": 3.01, "static_dielectric_constant": 10.6, "mean_born_charges_e": {"Al": 2.61, "Hf": 4.44, "O": -1.97, "Sr": 2.46}}, "run_times": ["r²SCAN+rVV10 relaxation, perturbation theory with a field and Allen–Feldman sums in our DFT code (99 atoms): 639 s on 16 vCPUs (AMD EPYC)."]}